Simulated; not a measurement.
{"material": "TiAl(101) on LaScO₃(001) (orthorhombic perovskite structure)", "family": "metal films on oxides and halides", "design": {"metal": "TiAl(101)", "substrate": "LaScO3(001)"}, "interface": "TiAl(101) on LaScO₃(001) (orthorhombic perovskite structure)", "metal_structure": "L1₀", "model": "A clean film on a clean face, at 0 K. It is strained to a common cell with at least six of its atoms to a layer, and never to a smaller one or a multiple of that, even where the two lattices match, so it usually meets the face at many different sites. The work of adhesion is the work to part them, or twice the metal's surface energy if that is less. The contact angle follows from it by the Young–Dupré equation.", "method": "r²SCAN+rVV10 with PAW at 450 eV, in the DFT code. The learned potential PET-MAD searched for the face's reconstruction and the film's placing, and DFT relaxed the lowest that it found, with the ceramic's lower half held and the film's outer layers rigid. There is no dipole correction. Each material's crystal and surface energy, and an insulator's band edges, were calculated once beforehand, and aren't among this design's timed runs.", "check_against_measurements": {"summary": "The work of adhesion was compared with published wetting, mostly read at second hand (Harding 1970, Ogino 1973, Li 1992, Gladkikh 2015, and others). Nearly all is of liquid drops, whose works were divided by 0.78, the median ratio of the liquids' measured tensions to the calculated surface energies. On 46 pairs, changes were 0.73 J/m² off, against 0.84 for predicting none, but changes of substrate alone were no better than predicting none, and Fe, Co and Ni on silica came out about 1 J/m² too low. So the least change is supported only for a change of metal. A single contact angle, fitted to all pairs, does better, at 0.60. Pairs that reacted in the laboratory were left out, though some are allowed here, such as Ti on MgO. The angle was not scored, and the height and the barrier are unchecked. Three pairs that were found later, on Y₂O₃ and BaTiO₃, were missed by 0.4 to 0.6 J/m², and leave those figures nearly as they are. Only 16 of the listed crystals were compared, so the rest are unchecked, as are films of Sb, Bi and compounds.", "properties": {"work of adhesion": {"bar": "missed, with an error in a change of 0.73 J/m² where at most 0.45 was allowed, and 73% of signs right where 80% were needed", "least_change_taken_as_resolved": "0.8 J/m²"}}, "failed": {"a work of adhesion's change between two substrates": "an error in a change of 0.68 J/m², against a bar of 0.45 and 0.60 for predicting no change"}}, "warnings": ["The film is perfectly ordered, and none of its elements is let gather at a face. Its contact angle is only formal."], "caution": "Some of these results are doubtful; see the notes after them.", "work_of_adhesion_J_per_m2": 1.75, "work_to_part_J_per_m2": 1.75, "work_to_part_before_sides_relax_J_per_m2": 3.34, "work_to_part_by_PET_MAD_J_per_m2": 1.4, "given_back_as_sides_relax_J_per_m2": {"film": 0.17, "ceramic": 1.42}, "contact_angle_degrees": 98, "metal_surface_energy_J_per_m2": 2.05, "ceramic_surface_energy_mean_of_both_faces_J_per_m2": 1.52, "first_layer_above_highest_ceramic_atom_angstrom": 1.07, "first_layer_to_nearest_ceramic_atom": {"Al–O": {"least_angstrom": 1.91, "mean_angstrom": 2.8, "film_atoms": 7, "film_atoms_near_the_least": 2, "near_means_within_angstrom": 0.35}, "Al–La": {"least_angstrom": 3.18, "mean_angstrom": 3.54, "film_atoms": 7, "film_atoms_near_the_least": 3, "near_means_within_angstrom": 0.35}, "Al–Sc": {"least_angstrom": 3.01, "mean_angstrom": 3.56, "film_atoms": 7, "film_atoms_near_the_least": 3, "near_means_within_angstrom": 0.35}, "Ti–O": {"least_angstrom": 1.96, "mean_angstrom": 2.09, "film_atoms": 7, "film_atoms_near_the_least": 7, "near_means_within_angstrom": 0.35}, "Ti–La": {"least_angstrom": 3.12, "mean_angstrom": 3.57, "film_atoms": 7, "film_atoms_near_the_least": 3, "near_means_within_angstrom": 0.35}, "Ti–Sc": {"least_angstrom": 2.99, "mean_angstrom": 3.52, "film_atoms": 7, "film_atoms_near_the_least": 2, "near_means_within_angstrom": 0.35}}, "in_the_top_angstrom_of_a_cell_of_the_bare_face": "3 O, 2 La and 2 Sc", "area_angstrom2": 93.2, "film_principal_strains": [0.0285, -0.0644], "angle_as_laid_between_film_shortest_in_plane_bond_and_face_shortest_repeat_degrees": 25.0, "k_mesh": [3, 3, 1], "electron_barrier_with_HSE06_edges_eV": 1.53, "ceramic_HSE06_gap_on_its_mesh_eV": 5.86, "barrier_range_over_the_middle_atoms_eV": 0.49, "barrier_definition": "The bulk's HSE06 conduction edge, lined up on the electrostatic potential at the slab's middle atoms, less the slab's r²SCAN+rVV10 Fermi level. The range is the span of those atoms' line-ups. That span is between single sites of a thin, relaxed slab, and isn't the mean's error. In 173 test designs the innermost atoms alone moved the mean by at most about 0.25 eV.", "bulk_HSE06_and_r2SCAN_edges_seconds_on_16_CPUs": 309, "crystals": ["LaScO₃ is indexed in Pnma, with a = 5.776 Å, b = 8.071 Å, c = 5.665 Å, as DFT relaxed it. It started from the Crystallography Open Database's entry 1532823, which PET-MAD relaxed first.", "TiAl is indexed in P4/mmm, with a = 2.806 Å, c = 4.057 Å, as DFT relaxed it. It started from the Materials Project's entry mp-1953, which PET-MAD relaxed first."], "structure_relaxed_by_PET_MAD": {"cell_angstrom": [[5.776, 8.071, 0.0], [-5.776, 8.071, 0.0], [0.0, 0.0, 30.262]], "elements": ["O", "O", "O", "O", "O", "O", "La", "La", "Sc", "Sc", "Sc", "Sc", "La", "La", "O", "O", "O", "O", "O", "O", "O", "O", "O", "O", "O", "O", "La", "La", "Sc", "Sc", "Sc", "Sc", "La", "La", "O", "O", "O", "O", "O", "O", "O", "O", "O", "O", "O", "O", "La", "La", "Sc", "Sc", "Sc", "Sc", "La", "La", "O", "O", "O", "O", "O", "O", "O", "O", "O", "O", "O", "O", "La", "La", "Sc", "Sc", "Sc", "Sc", "La", "La", "O", "O", "O", "O", "O", "O", "Ti", "Ti", "Ti", "Ti", "Ti", "Ti", "Ti", "Al", "Al", "Al", "Al", "Al", "Al", "Al", "Ti", "Ti", "Ti", "Ti", "Ti", "Ti", "Ti", "Al", "Al", "Al", "Al", "Al", "Al", "Al", "Ti", "Ti", "Ti", "Ti", "Ti", "Ti", "Ti", "Al", "Al", "Al", "Al", "Al", "Al", "Al", "Ti", "Ti", "Ti", "Ti", "Ti", "Ti", "Ti", "Al", "Al", "Al", "Al", "Al", "Al", "Al"], "positions_angstrom": [[-2.062, 12.186, 5.5], [-2.062, 4.114, 5.5], [3.713, 8.003, 5.502], [-2.063, 8.003, 5.502], [0.271, 10.094, 5.806], [0.271, 2.022, 5.806], [2.697, 6.058, 6.321], [-3.078, 6.058, 6.321], [5.529, 8.155, 6.372], [-0.246, 8.155, 6.372], [-0.246, 3.96, 6.371], [-0.246, 12.032, 6.371], [-3.091, 10.094, 6.149], [2.684, 10.094, 6.149], [0.149, 6.058, 6.53], [0.149, 14.13, 6.53], [1.631, 3.757, 7.514], [1.631, 11.828, 7.514], [-4.145, 8.366, 7.516], [1.63, 8.366, 7.516], [-1.11, 11.755, 8.126], [-1.11, 3.684, 8.126], [-1.109, 8.428, 8.128], [4.666, 8.428, 8.128], [3.124, 6.056, 8.607], [-2.651, 6.056, 8.607], [0.253, 2.021, 9.157], [0.253, 10.093, 9.157], [-2.899, 8.07, 9.166], [2.876, 8.07, 9.166], [2.877, 4.042, 9.165], [2.877, 12.114, 9.165], [-0.192, 14.127, 9.18], [-0.192, 6.056, 9.18], [-3.073, 10.092, 9.693], [2.703, 10.092, 9.693], [1.18, 4.453, 10.339], [1.18, 12.525, 10.339], [1.18, 7.654, 10.339], [-4.596, 7.654, 10.339], [-1.716, 12.523, 10.899], [-1.732, 4.398, 10.905], [4.036, 7.73, 10.934], [-1.73, 7.685, 10.905], [-0.202, 10.064, 11.563], [-0.149, 2.029, 11.666], [2.669, 6.058, 11.986], [-3.136, 6.066, 11.956], [5.787, 8.024, 12.025], [-0.022, 8.052, 11.97], [-0.008, 4.091, 11.991], [0.003, 12.113, 11.992], [-2.711, 10.098, 12.096], [3.133, 10.042, 12.0], [0.194, 6.091, 12.48], [0.227, 14.09, 12.566], [1.732, 3.906, 13.165], [1.782, 11.596, 13.141], [-4.045, 8.319, 13.146], [1.744, 8.446, 13.343], [-1.112, 11.641, 13.677], [-1.095, 3.886, 13.836], [-1.119, 8.259, 13.81], [4.705, 8.354, 13.865], [3.3, 6.078, 14.378], [-2.909, 6.056, 14.393], [0.215, 2.052, 14.719], [0.298, 10.016, 14.662], [-2.879, 8.176, 14.906], [2.992, 8.012, 14.989], [3.04, 4.039, 14.729], [2.846, 12.108, 14.849], [0.075, 14.281, 14.932], [-0.33, 6.086, 14.751], [-3.134, 10.146, 14.803], [3.117, 10.119, 15.414], [2.734, 4.373, 16.713], [0.916, 12.097, 15.679], [1.021, 7.355, 16.357], [-4.558, 8.154, 16.231], [-0.722, 23.16, 17.854], [0.906, 27.817, 17.541], [1.719, 21.978, 17.763], [3.391, 26.42, 17.357], [-3.233, 24.246, 17.888], [4.216, 20.787, 17.96], [0.141, 17.224, 17.805], [-1.142, 25.964, 17.761], [0.542, 30.476, 18.085], [1.348, 24.842, 17.757], [-2.684, 21.398, 17.75], [2.122, 19.065, 17.855], [3.891, 23.618, 17.857], [-0.323, 20.167, 17.714], [0.522, 26.164, 20.1], [-3.575, 22.678, 20.172], [2.992, 25.025, 20.079], [-1.113, 21.588, 20.14], [-1.991, 27.291, 20.138], [5.467, 23.848, 20.166], [1.314, 20.429, 20.134], [-1.552, 24.453, 20.134], [0.112, 28.986, 20.176], [0.933, 23.301, 20.102], [2.598, 27.884, 19.983], [1.719, 17.509, 20.153], [3.384, 22.13, 20.138], [-0.739, 18.678, 20.039], [0.048, 24.61, 22.454], [1.699, 29.222, 22.454], [2.524, 23.456, 22.454], [-1.602, 19.997, 22.454], [-2.427, 25.763, 22.454], [4.999, 22.303, 22.454], [0.874, 18.844, 22.454], [-2.014, 22.88, 22.454], [-0.364, 27.492, 22.454], [0.461, 21.727, 22.454], [2.111, 26.339, 22.454], [1.286, 15.962, 22.454], [2.936, 20.574, 22.454], [4.587, 25.186, 22.454], [-0.486, 23.117, 24.762], [1.165, 27.729, 24.762], [1.99, 21.964, 24.762], [3.64, 26.576, 24.762], [-2.961, 24.27, 24.762], [4.465, 20.811, 24.762], [0.34, 17.352, 24.762], [-0.898, 26.0, 24.762], [0.752, 30.612, 24.762], [1.577, 24.847, 24.762], [-2.548, 21.387, 24.762], [2.402, 19.081, 24.762], [4.052, 23.694, 24.762], [-0.073, 20.234, 24.762]]}, "structure_relaxed_by_DFT": {"cell_angstrom": [[5.776, 8.071, 0.0], [-5.776, 8.071, 0.0], [0.0, 0.0, 30.262]], "elements": ["O", "O", "O", "O", "O", "O", "La", "La", "Sc", "Sc", "Sc", "Sc", "La", "La", "O", "O", "O", "O", "O", "O", "O", "O", "O", "O", "O", "O", "La", "La", "Sc", "Sc", "Sc", "Sc", "La", "La", "O", "O", "O", "O", "O", "O", "O", "O", "O", "O", "O", "O", "La", "La", "Sc", "Sc", "Sc", "Sc", "La", "La", "O", "O", "O", "O", "O", "O", "O", "O", "O", "O", "O", "O", "La", "La", "Sc", "Sc", "Sc", "Sc", "La", "La", "O", "O", "O", "O", "O", "O", "Ti", "Ti", "Ti", "Ti", "Ti", "Ti", "Ti", "Al", "Al", "Al", "Al", "Al", "Al", "Al", "Ti", "Ti", "Ti", "Ti", "Ti", "Ti", "Ti", "Al", "Al", "Al", "Al", "Al", "Al", "Al", "Ti", "Ti", "Ti", "Ti", "Ti", "Ti", "Ti", "Al", "Al", "Al", "Al", "Al", "Al", "Al", "Ti", "Ti", "Ti", "Ti", "Ti", "Ti", "Ti", "Al", "Al", "Al", "Al", "Al", "Al", "Al"], "positions_angstrom": [[-2.062, 12.186, 5.5], [-2.062, 4.114, 5.5], [3.713, 8.003, 5.502], [-2.063, 8.003, 5.502], [0.271, 10.094, 5.806], [0.271, 2.022, 5.806], [2.697, 6.058, 6.321], [-3.078, 6.058, 6.321], [5.529, 8.155, 6.372], [-0.246, 8.155, 6.372], [-0.246, 3.96, 6.371], [-0.246, 12.032, 6.371], [-3.091, 10.094, 6.149], [2.684, 10.094, 6.149], [0.149, 6.058, 6.53], [0.149, 14.13, 6.53], [1.631, 3.757, 7.514], [1.631, 11.828, 7.514], [-4.145, 8.366, 7.516], [1.63, 8.366, 7.516], [-1.11, 11.755, 8.126], [-1.11, 3.684, 8.126], [-1.109, 8.428, 8.128], [4.666, 8.428, 8.128], [3.124, 6.056, 8.607], [-2.651, 6.056, 8.607], [0.253, 2.021, 9.157], [0.253, 10.093, 9.157], [-2.899, 8.07, 9.166], [2.876, 8.07, 9.166], [2.877, 4.042, 9.165], [2.877, 12.114, 9.165], [-0.192, 14.127, 9.18], [-0.192, 6.056, 9.18], [-3.073, 10.092, 9.693], [2.703, 10.092, 9.693], [1.18, 4.453, 10.339], [1.18, 12.525, 10.339], [1.18, 7.654, 10.339], [-4.596, 7.654, 10.339], [-1.705, 12.547, 10.858], [-1.71, 4.423, 10.857], [4.048, 7.706, 10.883], [-1.718, 7.653, 10.863], [-0.217, 10.066, 11.523], [-0.12, 2.02, 11.588], [2.671, 6.055, 12.011], [-3.145, 6.049, 11.953], [5.775, 8.022, 12.022], [-0.026, 8.06, 11.986], [-0.006, 4.078, 11.997], [-0.004, 12.1, 11.999], [-2.731, 10.074, 12.13], [3.148, 10.028, 12.058], [0.161, 6.086, 12.485], [0.171, 14.085, 12.549], [1.77, 3.921, 13.09], [1.803, 11.636, 13.074], [-4.035, 8.265, 13.087], [1.72, 8.432, 13.319], [-1.106, 11.679, 13.692], [-1.111, 3.831, 13.785], [-1.158, 8.296, 13.754], [4.633, 8.403, 13.769], [3.25, 6.074, 14.383], [-2.89, 6.047, 14.355], [0.152, 2.023, 14.797], [0.263, 10.012, 14.745], [-2.927, 8.138, 14.854], [2.951, 8.016, 14.996], [3.005, 4.013, 14.719], [2.808, 12.103, 14.828], [-0.013, 14.212, 14.924], [-0.373, 6.088, 14.751], [-3.177, 10.122, 14.705], [3.053, 10.113, 15.382], [2.714, 4.319, 16.682], [0.931, 12.096, 15.633], [0.997, 7.433, 16.338], [-4.565, 8.091, 16.192], [-0.718, 23.176, 17.828], [0.901, 27.83, 17.549], [1.713, 21.988, 17.704], [3.378, 26.461, 17.342], [-3.226, 24.247, 17.827], [4.207, 20.773, 17.927], [0.128, 17.24, 17.778], [-1.139, 25.989, 17.751], [0.526, 30.486, 18.052], [1.355, 24.86, 17.732], [-2.687, 21.383, 17.749], [2.136, 19.045, 17.827], [3.896, 23.602, 17.798], [-0.315, 20.18, 17.674], [0.509, 26.138, 20.068], [-3.584, 22.675, 20.145], [2.991, 25.012, 20.036], [-1.119, 21.588, 20.12], [-1.987, 27.3, 20.12], [5.462, 23.854, 20.126], [1.315, 20.434, 20.092], [-1.566, 24.445, 20.102], [0.111, 28.991, 20.141], [0.932, 23.301, 20.072], [2.594, 27.886, 19.986], [1.722, 17.512, 20.104], [3.38, 22.149, 20.082], [-0.746, 18.687, 20.008], [0.065, 24.614, 22.408], [1.715, 29.227, 22.408], [2.54, 23.462, 22.408], [-1.586, 20.002, 22.408], [-2.411, 25.768, 22.408], [5.015, 22.308, 22.408], [0.89, 18.849, 22.408], [-1.998, 22.885, 22.408], [-0.348, 27.497, 22.408], [0.477, 21.732, 22.408], [2.127, 26.344, 22.408], [1.302, 15.967, 22.408], [2.952, 20.579, 22.408], [4.603, 25.191, 22.408], [-0.469, 23.122, 24.716], [1.181, 27.734, 24.716], [2.006, 21.969, 24.716], [3.656, 26.581, 24.716], [-2.945, 24.275, 24.716], [4.481, 20.816, 24.716], [0.356, 17.357, 24.716], [-0.882, 26.005, 24.716], [0.768, 30.617, 24.716], [1.593, 24.852, 24.716], [-2.532, 21.392, 24.716], [2.418, 19.086, 24.716], [4.069, 23.698, 24.716], [-0.057, 20.239, 24.716]]}, "notes_on_the_results": {"warnings": ["The ceramic's top, from which the height is taken, is at its highest O, and 0.99 Å above the bare face's. Of the atoms in its outer 1 Å, 3 of 6 O have risen by 0.50 to 0.99 Å, 1 of 4 Sc has risen by 0.17 Å, 1 of 6 O has sunk by 0.68 Å, 1 of 4 Sc has sunk by 0.11 Å and 3 of 4 La have sunk by 0.13 to 0.28 Å. The rest have kept their heights within 0.1 Å."]}, "run_times": ["search of a film's placings with PET-MAD (136 atoms): 100 s on 16 vCPUs (Intel Xeon).", "r²SCAN+rVV10 relaxation of a slab, 6 runs (56 to 136 atoms): 30 to 1,345 s each on 16 vCPUs (AMD EPYC).", "r²SCAN+rVV10 levels of a slab (136 atoms): 96 s on 16 vCPUs (AMD EPYC)."]}